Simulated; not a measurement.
{"formula": "Zn2InTaN4", "space_group": "Pmn2_1", "property": "Seebeck coefficient against doping and temperature", "of": {"carriers": "electrons"}, "method": {"name": "Boltzmann equation at a constant relaxation time, on HSE06's bands with spin–orbit coupling, as our own script fitted them to its levels and r²SCAN's", "program": "The DFT code and BoltzTraP2 26.3.1", "known_error": "In our only tests with gaps over 1 eV in r²SCAN, on three oxides and TiCoSb, whose gaps reach 2.2 eV, it fell short of all 14 measured coefficients, typically by a third."}, "notes": ["BoltzTraP2 interpolated the bands from 117 k-points that symmetry leaves distinct, and misses further points near the edges by about 1 meV.", "Each mass is that of one parabolic band with as many electrons and the same conductivity or Seebeck coefficient.", "The values without an axis are for grains of all orientations side by side.", "While one sign of carrier conducts, the coefficient depends on how the relaxation time changes with energy, and not on its length. The second set of values has scattering in proportion to the density of states, which in doped crystals missed measurements by more, nearly always falling short, and sometimes had the wrong sign.", "The highest power factor is sought among the dopings of 10¹⁷ to 10²¹ per cm³ that give the coefficient the carriers' own sign, and leave the Fermi level within 0.5 eV of the gap.", "Doping only moves the Fermi level in the static crystal's bands, which is crude at 10²¹ per cm³. Phonon drag and polarons are left out, and whether the crystal can be so doped or so heated isn't calculated.", "The remaining notes are on the crystal's structure and ground state.", "The gap in r²SCAN is typically 20 to 30% too narrow, by our tests."], "caution": "Some of these results are doubtful; see the notes after them.", "structure": {"cell": {"a": 6.777, "b": 5.769, "c": 5.419}, "sites": [["Zn", "4b", 0.249, 0.1678, 0], ["In", "2a", 0, 0.3282, 0.4992], ["Ta", "2a", 0, 0.6768, 0.0015], ["N", "2a", 0, 0.3522, 0.8986], ["N", "2a", 0, 0.6815, 0.3596], ["N", "4b", 0.2342, 0.8355, 0.8777]], "relaxed_in": "r²SCAN", "starting_structure": "a calculated one from the Alexandria database"}, "values": {"net_doping_per_cm3": [1e+18, 1e+19, 1e+20, 1e+21], "seebeck_coefficient_microvolt_per_K": {"300 K": [-415, -223, -73, null], "600 K": [-504, -308, -131, null], "900 K": [-557, -360, -174, null]}, "seebeck_coefficient_with_scattering_by_density_of_states_microvolt_per_K": {"300 K": [-366, -180, -50, null], "600 K": [-458, -263, -96, null], "900 K": [-510, -314, -134, null]}, "seebeck_coefficient_by_axis_microvolt_per_K": {"a": {"300 K": [-414, -222, -73, null], "600 K": [-504, -308, -131, null], "900 K": [-557, -360, -174, null]}, "b": {"300 K": [-415, -223, -73, null], "600 K": [-504, -308, -131, null], "900 K": [-556, -359, -173, null]}, "c": {"300 K": [-416, -224, -74, null], "600 K": [-506, -310, -132, null], "900 K": [-558, -361, -175, null]}}, "conductivity_over_relaxation_time_1e18_per_ohm_m_s": {"300 K": [0.052, 0.52, 5.1, null], "600 K": [0.051, 0.51, 5.0, null], "900 K": [0.05, 0.5, 5.0, null]}, "conductivity_over_relaxation_time_by_axis_1e18_per_ohm_m_s": {"a": {"300 K": [0.06, 0.59, 5.8, null], "600 K": [0.058, 0.58, 5.7, null], "900 K": [0.057, 0.57, 5.6, null]}, "b": {"300 K": [0.047, 0.47, 4.6, null], "600 K": [0.046, 0.46, 4.5, null], "900 K": [0.045, 0.45, 4.5, null]}, "c": {"300 K": [0.049, 0.49, 4.9, null], "600 K": [0.049, 0.49, 4.8, null], "900 K": [0.048, 0.48, 4.8, null]}}, "fermi_level_above_the_conduction_band_bottom_eV": {"300 K": [-0.06, 0.01, 0.14, null], "600 K": [-0.17, -0.05, 0.12, null], "900 K": [-0.31, -0.12, 0.1, null]}, "conductivity_mass_in_electron_masses": {"300 K": [0.54, 0.55, 0.55, null], "600 K": [0.55, 0.55, 0.56, null], "900 K": [0.56, 0.56, 0.57, null]}, "seebeck_mass_in_electron_masses": {"300 K": [0.54, 0.54, 0.55, null], "600 K": [0.54, 0.54, 0.55, null], "900 K": [0.55, 0.55, 0.55, null]}, "highest_power_factor_over_relaxation_time_1e10_W_per_m_K2_s": {"300 K": 3.1, "600 K": 8.7, "900 K": 16}, "doping_at_that_power_factor_per_cm3": {"300 K": 4e+19, "600 K": 1e+20, "900 K": 2e+20}, "seebeck_coefficient_at_that_power_factor_microvolt_per_K": {"300 K": -128, "600 K": -131, "900 K": -134}, "gap_of_these_bands_eV": 2.95}, "ground_state": {"method": "r²SCAN", "program": "dft", "energy_above_hull_meV_per_atom": 0, "magnetic_order": "none"}, "notes_on_the_results": {"notes": ["The bands are r²SCAN's, corrected by a fit to HSE06's own levels at 38 k-points. Near the edges the fit misses a point that is left out of it by about 5 meV, on average.", "The bands have a gap of 2.95 eV, against a gap of 2.14 eV in r²SCAN with spin–orbit coupling.", "Within 0.3 eV of their bottom, the conduction bands have minima at Γ (one valley).", "A null Seebeck coefficient at one doping is where the Fermi level would lie over 0.5 eV beyond the gap, which wasn't calculated."]}, "run_times": {"this_property": ["r²SCAN+SOC single point with band energies, 4 runs (16 atoms, 48 k-points): from 15 s (bands at 8 k-points) to 33 s (bands at 83 k-points) on 16 vCPUs (AMD EPYC), summing to 98 s.", "Gaussian-process model of a hybrid's correction to the bands, 3 runs: 1 to 2 s each on 4 vCPUs (AMD EPYC), summing to 4 s.", "HSE06+SOC single point with band energies, 3 runs (16 atoms, 3×3×3 k-mesh, light settings): from 2.3 min (bands at 9 k-points) to 4.1 min (bands at 12 k-points) on 16 vCPUs, summing to 9.3 min.", "BoltzTraP2, band interpolation and Boltzmann transport (16 atoms, 18 bands, 117 irreducible k-points): 7 s on 4 vCPUs (AMD EPYC).", "BoltzTraP2, band interpolation and search for valleys (16 atoms, 18 bands, 117 irreducible k-points): 3 s on 4 vCPUs (AMD EPYC).", "Together these used 2.9 vCPU-hours."]}}